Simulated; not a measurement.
{"formula": "Sr2LaIrO6", "space_group": "C2/m", "property": "Mössbauer parameters", "of": {"nucleus": "193Ir"}, "method": {"name": "r²SCAN", "program": "dft", "known_error": "These runs use the DFT code's usual PAW data, as the ground state did."}, "notes": ["The hyperfine field rests on the calculated magnetic order, leaves out its orbital and dipolar parts, which can be as large, and isn't given as a value. It has hardly been tested at this nucleus, and may be several times off.", "Spin–orbit coupling is left out, which can move the gradients at and beside Ir. In our tests it moved some heavy elements' by next to nothing, and Bi's in Bi₂Se₃ by over half.", "The gradients are those of the magnetic state, whose order, uneven filling of the orbitals or slight distortion can give a site a gradient or an asymmetry that the structure's symmetry forbids.", "The gradient at Ir depends on how its open d shell is filled, which spin–orbit coupling, left out here, can change. In our tests on four salts of Fe with nearly degenerate d orbitals, the splittings were mostly 1.6 to 3 times too large.", "The remaining notes are on the crystal's structure and ground state.", "The ground state's two gaps alone don't show whether spin–orbit coupling has inverted the bands.", "The magnetic orders were compared without spin–orbit coupling, which is strong on Ir, and can change which is lowest.", "r²SCAN can choose the wrong magnetic order, or give one to a crystal that really has none."], "caution": "The crystal's structure or ground state is in some doubt; see the notes after the results.", "values": {"sites": {"Ir": {"isomer_shift_mm_per_s": -0.03, "quadrupole_splitting_mm_per_s": 4.06, "Vzz_1e21_V_per_m2": 26.3, "asymmetry": 0.01, "Vzz_axis": "towards a neighbouring O", "contact_hyperfine_field_T": null}}}, "structure": {"cell": {"a": 10.065, "b": 5.94, "c": 6.009, "beta": 124.29}, "sites": [["Sr", "4i", 0.2428, 0, 0.7204], ["La", "2a", 0, 0, 0], ["Ir", "2d", 0, 0.5, 0.5], ["O", "4i", 0.2826, 0, 0.1847], ["O", "8j", 0.0573, 0.265, 0.3303]], "relaxed_in": "r²SCAN", "starting_structure": "a guess, made by putting other elements into a structure that a learned potential had relaxed, and scaling its cell"}, "ground_state": {"method": "r²SCAN", "program": "dft", "energy_above_hull_meV_per_atom": 41, "magnetic_order": "antiferromagnetic"}, "notes_on_the_results": {"notes": ["The parameters are for atoms at rest. Velocities are for the γ ray of 73 keV. The splitting has the sign of eQVzz, for the ground level's tabulated quadrupole moment Q of +751 mb (Stone, IAEA, INDC(NDS)-0833, 2021).", "At Ir the calculation gives a contact hyperfine field of size 64.4 T.", "By Löwdin's projections in the DFT code, Ir's d orbitals hold 6.72 electrons, and dxy + dx²−y² − (dxz + dyz)/2 − dz² is +0.53, with z along the axis of Vzz. These counts move charge from anions to cations, so they compare only between sites with like neighbours, and to about 0.03 electron. A positive imbalance makes Vzz more positive, but uneven p orbitals, which aren't counted, often outweigh it.", "The isomer shift is against Ir metal, from the density at the nucleus by a straight line that is fitted to the measured shifts of 7 sites. So few sites make the known error itself unsure, and five of them are complex ions, which we calculated in salts of our own choice.", "The remaining notes are on the crystal's structure and ground state.", "Another structure of this formula, one built by analogy with a form of Sr₂CeIrO₆, in space group P2_1/c, lies 7 meV per atom below the crystal.", "Without a U, the gap in r²SCAN of a compound with moments on an open d shell can be several times too narrow.", "By the formula's charges, its Ir has four 5d electrons, and in an octahedron spin–orbit coupling usually leaves such an ion with no moment (J = 0). So the real crystal may well have no moments on Ir, and no order of them. In our tests K₂OsBr₆ and Ba₂YIrO₆ kept their moments even with the coupling, though both are really non-magnetic (Warzanowski et al., doi:10.1103/PhysRevB.108.125120, 2023; and Hammerath et al., arXiv:1707.06027, 2017)."]}, "run_times": {"this_property": ["r²SCAN single point with electric field gradients (20 atoms, 140 k-points, spin-polarised): 78 s on 4 vCPUs (Intel Xeon).", "r²SCAN single point (20 atoms, 140 k-points, spin-polarised): 34 s on 16 vCPUs (AMD EPYC).", "Together these used 14 vCPU-minutes."]}}